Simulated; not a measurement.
{"material": "amorphous Ge₀.₉Hf₀.₁O₂ on GaN", "family": "amorphous insulators on GaN and silicon carbide", "design": {"channel": "GaN", "host": "Ge", "guest": "Hf", "share": 0.1, "nitrogen": 0}, "what": "one cell of amorphous Ge₀.₉Hf₀.₁O₂", "formula": "Hf4Ge34O76", "method": "Quenched from the melt with the learned potential PET-MAD, which also gave the vibrations, and relaxed with its cell in r²SCAN (our DFT code). The gap with vibrations is from one snapshot, so its difference from the gap at rest is noisy. A gap is at Γ. It passes over one filled level for every 20 anions, and up to as many empty ones that are spread over fewer than ten atoms. The optical permittivity is from r²SCAN in VASP.", "check_against_measurements": {"summary": "Barriers for holes were compared with 18 photoemission values from three groups, mostly of simple oxides on GaN. A change of insulator within one group's values was 0.63 eV off, against 1.03 eV for predicting no change, but among the metal oxides alone it was hardly better than predicting no change. Barriers for electrons failed the same check (1.6 eV off, no better than no change), and oxynitrides, the interface's own dipole and the other properties are unchecked.", "properties": {"barrier for holes": {"bar": "missed, with an error in a change of 0.63 eV, where 0.5 was allowed and predicting no change gives 1.03", "least_change_taken_as_resolved": "0.65 eV"}}, "failed": {"barrier for electrons": "an error in a change of 1.63 eV, against a bar of 0.50 and 1.60 for predicting no change"}}, "known_limit": "Against 12 measured cases on GaN and SiC, ten of this method's conduction edges were within about 0.8 eV, as often high as low. MgO's was about 3 eV too low, and that of an oxide of Al and Ti 1.5 eV too high. So a change in the barrier for electrons between insulators was no better than predicting none.", "caveats": ["By our own rule, a cell is partly crystallised if its cations' strongest Bragg peak is over half a perfect crystal's. Glassy ones have 0.15 to 0.4 of it, and some lie between.", "The hybrid's gaps of these glasses can miss those of real films by about 2 eV either way. Silica's is 9.9 eV against a measured 8.9 (Afanas'ev and Stesmans, 2000), and MgO's barriers on GaN are 2.3 eV for holes and 0.1 for electrons, against a measured 1.2 and 2.8 (Supardan and colleagues, 2019)."], "quench_ps": 13.8, "partly_crystallised": false, "density_g_cm3": 3.654, "optical_permittivity_zz": 2.402, "gap_ev": {"r2scan": 3.765, "hse06": 4.941, "dielectric_dependent_pbe0": 7.469, "dielectric_dependent_pbe0_with_vibrations": 6.938}, "cations": {"Ge": {"anions_around": 4.029, "median_bond_angstrom": 1.747}, "Hf": {"anions_around": 5.25, "median_bond_angstrom": 2.03}}, "largest_force_left_ev_angstrom": 0.027, "structure_from_learned_potential": {"lattice_angstrom": [[12.5, 0.0, 0.0], [0.0, 12.5, 0.0], [0.0, 0.0, 12.5]], "sites_fractional": [["O", 0.6574, 0.6396, 0.6788], ["O", 0.2569, 0.793, 0.5327], ["O", 0.7589, 0.7484, 0.9009], ["O", 0.4802, 0.3806, 0.165], ["Ge", 0.6075, 0.9767, 0.6293], ["Ge", 0.8921, 0.8421, 0.2724], ["Ge", 0.1961, 0.5299, 0.9947], ["Ge", 0.1293, 0.7692, 0.0453], ["O", 0.0094, 0.1883, 0.062], ["O", 0.7702, 0.5468, 0.4232], ["O", 0.1971, 0.857, 0.131], ["Ge", 0.7573, 0.1806, 0.8125], ["O", 0.4755, 0.4252, 0.9508], ["O", 0.8784, 0.1926, 0.508], ["O", 0.1773, 0.2941, 0.7356], ["Hf", 0.7377, 0.9001, 0.8527], ["Ge", 0.7175, 0.5204, 0.7306], ["O", 0.4616, 0.602, 0.1171], ["O", 0.2044, 0.6693, 0.7265], ["Ge", 0.2927, 0.8109, 0.3886], ["O", 0.2896, 0.473, 0.0799], ["Ge", 0.7775, 0.2399, 0.0605], ["O", 0.0295, 0.8563, 0.2731], ["Ge", 0.4136, 0.8471, 0.8873], ["O", 0.0693, 0.634, 0.5587], ["O", 0.2313, 0.0682, 0.0147], ["Ge", 0.2955, 0.1861, 0.0438], ["O", 0.6426, 0.2717, 0.0333], ["O", 0.4874, 0.749, 0.9498], ["O", 0.0087, 0.3329, 0.8778], ["O", 0.1159, 0.9124, 0.7561], ["O", 0.8304, 0.8725, 0.1531], ["O", 0.2835, 0.8761, 0.9192], ["Ge", 0.1078, 0.3971, 0.8022], ["O", 0.0391, 0.8502, 0.4992], ["O", 0.042, 0.491, 0.7215], ["O", 0.2055, 0.4749, 0.8669], ["O", 0.6971, 0.0598, 0.8253], ["O", 0.62, 0.7666, 0.1419], ["Ge", 0.9767, 0.5728, 0.1079], ["Ge", 0.7013, 0.4576, 0.5075], ["Ge", 0.0763, 0.6248, 0.7015], ["O", 0.4855, 0.9672, 0.8945], ["O", 0.96, 0.4986, 0.2258], ["O", 0.43, 0.1728, 0.0778], ["O", 0.7829, 0.1315, 0.1469], ["O", 0.8308, 0.7544, 0.5303], ["O", 0.4074, 0.5743, 0.6883], ["Ge", 0.6922, 0.886, 0.1248], ["O", 0.6586, 0.8809, 0.714], ["Ge", 0.2952, 0.2499, 0.7978], ["Ge", 0.8327, 0.1002, 0.6028], ["O", 0.5634, 0.9178, 0.5083], ["O", 0.4011, 0.3152, 0.7399], ["O", 0.6866, 0.9383, 0.9999], ["O", 0.0311, 0.2781, 0.256], ["O", 0.8936, 0.974, 0.6005], ["Ge", 0.5361, 0.79, 0.462], ["Ge", 0.1404, 0.9304, 0.2361], ["O", 0.188, 0.7145, 0.3659], ["Hf", 0.1897, 0.9985, 0.8736], ["Ge", 0.7858, 0.2439, 0.4169], ["O", 0.0695, 0.8562, 0.9507], ["Ge", 0.6821, 0.1016, 0.2425], ["O", 0.4801, 0.7046, 0.5587], ["O", 0.8579, 0.7108, 0.3102], ["O", 0.2771, 0.2743, 0.9353], ["Ge", 0.5354, 0.5777, 0.6348], ["O", 0.9894, 0.7109, 0.7716], ["O", 0.8345, 0.3387, 0.3277], ["O", 0.4927, 0.045, 0.6753], ["Ge", 0.773, 0.6856, 0.4196], ["Ge", 0.5547, 0.6825, 0.0518], ["O", 0.7815, 0.4572, 0.6246], ["O", 0.2237, 0.2415, 0.1513], ["Ge", 0.1221, 0.7408, 0.4898], ["O", 0.6866, 0.297, 0.8035], ["O", 0.0979, 0.062, 0.2287], ["O", 0.7372, 0.1231, 0.3669], ["O", 0.639, 0.9712, 0.2245], ["Ge", 0.9244, 0.3634, 0.2257], ["Ge", 0.9003, 0.8746, 0.5048], ["Hf", 0.3395, 0.7134, 0.6621], ["Ge", 0.0964, 0.1886, 0.171], ["Ge", 0.5305, 0.2578, 0.1235], ["Ge", 0.4623, 0.0728, 0.8077], ["O", 0.6859, 0.3238, 0.4728], ["O", 0.6944, 0.0814, 0.5907], ["O", 0.2111, 0.67, 0.9891], ["O", 0.8522, 0.9223, 0.3819], ["Ge", 0.0114, 0.8444, 0.8163], ["O", 0.8434, 0.2003, 0.9353], ["O", 0.852, 0.3485, 0.1044], ["Ge", 0.7668, 0.62, 0.9464], ["O", 0.0324, 0.7003, 0.1221], ["O", 0.6434, 0.7339, 0.3946], ["O", 0.8533, 0.5917, 0.0503], ["O", 0.8922, 0.9121, 0.8253], ["O", 0.8642, 0.1667, 0.7224], ["Ge", 0.9955, 0.2025, 0.9247], ["O", 0.5808, 0.197, 0.2374], ["O", 0.3113, 0.1008, 0.7968], ["O", 0.2425, 0.9293, 0.335], ["O", 0.5694, 0.504, 0.5196], ["Hf", 0.5309, 0.3402, 0.8314], ["O", 0.064, 0.1033, 0.862], ["O", 0.7949, 0.5267, 0.8442], ["Ge", 0.4297, 0.4733, 0.0724], ["O", 0.6402, 0.5866, 0.9965], ["O", 0.428, 0.7991, 0.3683], ["O", 0.4088, 0.8145, 0.7517], ["O", 0.5046, 0.1865, 0.8687], ["O", 0.5848, 0.4653, 0.7366], ["O", 0.0663, 0.4951, 0.0332]]}, "structure_after_r2scan": {"lattice_angstrom": [[12.425, 0.034, -0.089], [0.034, 12.158, 0.087], [-0.089, 0.087, 13.238]], "sites_fractional": [["O", 0.6551, 0.6358, 0.6565], ["O", 0.252, 0.8056, 0.5406], ["O", 0.7592, 0.7474, 0.8943], ["O", 0.4917, 0.3726, 0.1503], ["Ge", 0.6041, 0.9826, 0.638], ["Ge", 0.8916, 0.8405, 0.2791], ["Ge", 0.1982, 0.5272, 0.0066], ["Ge", 0.1188, 0.7713, 0.0496], ["O", 0.0069, 0.1813, 0.0617], ["O", 0.7587, 0.5498, 0.4336], ["O", 0.1841, 0.8595, 0.1331], ["Ge", 0.7615, 0.1876, 0.8127], ["O", 0.4826, 0.4322, 0.9463], ["O", 0.8642, 0.2054, 0.5076], ["O", 0.174, 0.2949, 0.7557], ["Hf", 0.7379, 0.9047, 0.8523], ["Ge", 0.7127, 0.515, 0.7143], ["O", 0.4858, 0.5998, 0.1062], ["O", 0.2033, 0.6764, 0.7291], ["Ge", 0.2848, 0.8138, 0.4022], ["O", 0.3037, 0.472, 0.0764], ["Ge", 0.7811, 0.2251, 0.0562], ["O", 0.0311, 0.8399, 0.2826], ["Ge", 0.4265, 0.8393, 0.8849], ["O", 0.0609, 0.6423, 0.5756], ["O", 0.227, 0.0627, 0.0183], ["Ge", 0.2934, 0.1821, 0.046], ["O", 0.6447, 0.2511, 0.0283], ["O", 0.5066, 0.7366, 0.9376], ["O", 0.0056, 0.337, 0.89], ["O", 0.1204, 0.9141, 0.7666], ["O", 0.8468, 0.8736, 0.1583], ["O", 0.2999, 0.8741, 0.923], ["Ge", 0.1034, 0.4006, 0.8155], ["O", 0.0368, 0.8609, 0.5005], ["O", 0.0418, 0.4918, 0.7292], ["O", 0.1931, 0.4853, 0.8812], ["O", 0.6942, 0.0671, 0.8218], ["O", 0.6446, 0.7606, 0.1211], ["Ge", 0.975, 0.5665, 0.0971], ["Ge", 0.6851, 0.454, 0.5041], ["Ge", 0.0742, 0.6297, 0.7099], ["O", 0.5048, 0.9594, 0.8896], ["O", 0.9278, 0.5055, 0.208], ["O", 0.4293, 0.1608, 0.0744], ["O", 0.7939, 0.1236, 0.1496], ["O", 0.827, 0.7641, 0.525], ["O", 0.3985, 0.5746, 0.6827], ["Ge", 0.712, 0.8865, 0.1154], ["O", 0.6613, 0.8848, 0.7174], ["Ge", 0.2948, 0.2506, 0.813], ["Ge", 0.8237, 0.1142, 0.6031], ["O", 0.5548, 0.9261, 0.5241], ["O", 0.3961, 0.3199, 0.7533], ["O", 0.7115, 0.9459, 0.9981], ["O", 0.0284, 0.2849, 0.2418], ["O", 0.8863, 0.9852, 0.5922], ["Ge", 0.5288, 0.7985, 0.4735], ["Ge", 0.133, 0.9248, 0.2397], ["O", 0.1849, 0.7083, 0.391], ["Hf", 0.1952, 0.9935, 0.8836], ["Ge", 0.7782, 0.2453, 0.4075], ["O", 0.0725, 0.8598, 0.9498], ["Ge", 0.6912, 0.0941, 0.2384], ["O", 0.4715, 0.709, 0.5626], ["O", 0.8408, 0.7126, 0.3167], ["O", 0.2781, 0.2752, 0.9429], ["Ge", 0.5255, 0.5757, 0.629], ["O", 0.9881, 0.7141, 0.7799], ["O", 0.8304, 0.3354, 0.318], ["O", 0.4907, 0.0514, 0.6871], ["Ge", 0.7634, 0.6919, 0.4252], ["Ge", 0.5793, 0.6745, 0.0372], ["O", 0.7633, 0.4362, 0.6167], ["O", 0.2222, 0.2366, 0.1478], ["Ge", 0.1175, 0.7455, 0.5038], ["O", 0.691, 0.3083, 0.8119], ["O", 0.0872, 0.0596, 0.2287], ["O", 0.7375, 0.119, 0.3597], ["O", 0.6507, 0.9609, 0.2138], ["Ge", 0.9121, 0.3622, 0.2162], ["Ge", 0.8971, 0.887, 0.4995], ["Hf", 0.3358, 0.7217, 0.6649], ["Ge", 0.0925, 0.1875, 0.1676], ["Ge", 0.5351, 0.2434, 0.1147], ["Ge", 0.4697, 0.0731, 0.8145], ["O", 0.672, 0.3251, 0.4508], ["O", 0.685, 0.0928, 0.596], ["O", 0.2053, 0.6716, 0.0019], ["O", 0.8573, 0.9312, 0.3777], ["Ge", 0.012, 0.8497, 0.8212], ["O", 0.8456, 0.1919, 0.9347], ["O", 0.845, 0.3424, 0.0989], ["Ge", 0.7806, 0.6115, 0.9227], ["O", 0.0157, 0.7028, 0.1144], ["O", 0.633, 0.7439, 0.4051], ["O", 0.8955, 0.5718, 0.989], ["O", 0.8921, 0.9205, 0.8252], ["O", 0.8594, 0.1764, 0.7184], ["Ge", 0.9982, 0.2007, 0.9319], ["O", 0.5848, 0.1867, 0.2265], ["O", 0.3164, 0.0988, 0.8124], ["O", 0.2363, 0.926, 0.3325], ["O", 0.5513, 0.4957, 0.5217], ["Hf", 0.5317, 0.3465, 0.8331], ["O", 0.0681, 0.1041, 0.8689], ["O", 0.7978, 0.5298, 0.8157], ["Ge", 0.4427, 0.4719, 0.065], ["O", 0.6659, 0.5733, 0.9905], ["O", 0.4212, 0.8104, 0.384], ["O", 0.4124, 0.8125, 0.7566], ["O", 0.5085, 0.1894, 0.8739], ["O", 0.5773, 0.4683, 0.7324], ["O", 0.0841, 0.4813, 0.0687]]}, "run_times": ["r²SCAN and HSE06 on the channel's crystal in our DFT code (4 atoms): 11 s on 16 vCPUs (Intel Xeon).", "melt, quench and vibrations of the glass with PET-MAD, 6 runs (114 atoms): 2,131 to 3,121 s each on 4 vCPUs (AMD EPYC).", "r²SCAN relaxation of the glass in our DFT code, 6 runs (114 atoms): 159 to 600 s each on 16 vCPUs (AMD EPYC, Intel Xeon).", "levels of the glass in our DFT code, once with HSE06 and twice with dielectric-dependent PBE0, 6 runs (114 atoms): 840 to 1,752 s each on 16 vCPUs (Intel Xeon).", "melt and quench of the insulator on the channel with PET-MAD, 10 runs (297 atoms): 1,336 to 2,138 s each on 16 vCPUs (AMD EPYC).", "r²SCAN relaxation of the stack in our DFT code, 10 runs (387 atoms): 383 to 816 s each on 16 vCPUs (AMD EPYC, Intel Xeon)."]}